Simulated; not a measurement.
{"formula": "Ba3Sr7Ca2", "space_group": "P2/m", "property": "plasma frequency and Fermi velocity", "method": {"name": "r²SCAN", "program": "The DFT code and BoltzTraP2 26.3.1", "known_error": "In our tests on 28 metals, its plasma frequencies missed the measured ones by 13% in the median and were mostly too high, most of all in the magnets Fe and FeSn, at 1.7 and 2.6 times the measured."}, "notes": ["BoltzTraP2 interpolated the bands from 1643 irreducible k-points. The sums over the Fermi surface are at 300 K, without spin–orbit coupling. The plasma frequency is Drude's, unscreened. All electrons are taken to have one mean free path λ, which isn't calculated. Correlations that make electrons heavier are left out.", "These are the figures of the magnetic order that is given, and can change much with that order."], "caution": "The crystal's structure or ground state is in some doubt; see the notes after the results.", "structure": {"cell": {"a": 7.122, "b": 4.297, "c": 22.665, "beta": 93.15}, "sites": [["Ba", "1a", 0, 0, 0], ["Ba", "2n", 0.2787, 0.5, 0.64], ["Sr", "1e", 0.5, 0.5, 0], ["Sr", "2m", 0.2438, 0, 0.4613], ["Sr", "2m", 0.3176, 0, 0.8222], ["Sr", "2n", 0.1767, 0.5, 0.149], ["Ca", "2m", 0.2033, 0, 0.2935]], "relaxed_in": "r²SCAN", "starting_structure": "a calculated one from the Alexandria database"}, "values": {"plasma_frequency_eV": 1.07, "rms_fermi_velocity_1e5_m_per_s": 1.75, "resistivity_times_mean_free_path_1e-16_ohm_m2": 83.8, "lowest_plasma_frequency_eV": 0.9, "highest_plasma_frequency_eV": 1.17, "resistivity_times_mean_free_path_along_best_axis_1e-16_ohm_m2": 74.1, "resistivity_times_mean_free_path_along_worst_axis_1e-16_ohm_m2": 111}, "ground_state": {"method": "r²SCAN", "program": "dft", "energy_above_hull_meV_per_atom": 63, "magnetic_order": "ferromagnetic"}, "notes_on_the_results": {"notes": ["The plasma frequency is 1.17 eV along b, 1.12 at 7° from a and 0.90 at 7° from the normal to the ab plane, with a root mean square of 1.07.", "The resistivity times λ is 74.1 × 10⁻¹⁶ Ω m² at 6° from a, 75.0 along b and 111 at 6° from the normal to the ab plane, with a harmonic mean of 83.8.", "The mean plasma frequency is 0.61 eV for the majority spin and 0.88 eV for the minority spin, which add in squares. In these sums the two spins have 0.37 and 0.45 states per eV and atom, with root-mean-square velocities of 1.49 and 1.94 × 10⁵ m/s. With one relaxation time, the current's spin polarisation is 35%, in favour of the minority spin.", "The remaining notes are on the crystal's structure and ground state.", "The crystal's relaxation moved far from the starting structure.", "DFT often gives a metal weak moments that the real one lacks, so this one's may not be real."]}, "run_times": {"this_property": ["r²SCAN single point with band energies, 10 runs (12 atoms, 140 k-points, spin-polarised): from 71 s (bands at 90 k-points) to 4.7 min (bands at 320 k-points) on 16 vCPUs, summing to 27 min.", "BoltzTraP2, band interpolation and Boltzmann transport, 5 runs (12 atoms, 25 bands): from 5 s (40 irreducible k-points) to 15 s (1,643 irreducible k-points) on 4 vCPUs (Intel Xeon), summing to 35 s.", "Together these used 7.3 vCPU-hours."]}}